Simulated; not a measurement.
{"formula": "CuInS2", "space_group": "I-42d", "property": "point defect", "of": {"defect": "In on Cu's site"}, "method": {"name": "r²SCAN supercell at one k-point, searched from several starting structures in PBEsol, corrected for its size, and set against HSE06's band edges", "program": "VASP 6.6.1, with our DFT code for the band edges and the permittivity, and pydefect 0.10.1 for the correction", "known_error": "This sort of defect wasn't checked systematically, but donors' levels deeper than 0.1 eV were 0.4 eV from measured ones on average, and anion vacancies' 0.6 eV; formation energies were 0.5 eV off for Schottky and Frenkel pairs, nearly all in halides, and a like calculation of neutral oxygen vacancies was 0.8 eV off."}, "notes": ["Only the nearest neighbours are listed, so longer bonds may be left out.", "The remaining notes are on the crystal's structure and ground state.", "r²SCAN puts Cu's and Ag's filled d levels too high, so such a compound's gap is typically 0.6 to 1.1 eV too narrow, and can close."], "caution": "Some of these results are doubtful; see the notes after them.", "structure": {"cell": {"a": 5.522, "c": 11.131}, "sites": [["Cu", "4a", 0, 0, 0], ["In", "4b", 0, 0, 0.5], ["S", "8d", 0.2217, 0.25, 0.125]], "relaxed_in": "r²SCAN", "starting_structure": "a measured one from the Crystallography Open Database"}, "values": {"host_band_gap_eV": 1.19, "stable_charges": [2, 1, 0], "further_charges_may_be_stable": true, "transition_levels": [{"charges": "+2/+1", "above_valence_band_eV": 1.14, "below_conduction_band_eV": 0.05, "kind": "shallow donor"}, {"charges": "+1/0", "above_valence_band_eV": 1.18, "below_conduction_band_eV": 0.01, "kind": "shallow donor"}], "formation_energy_with_fermi_level_at_valence_band_top_eV": {"+2": -0.71, "+1": 0.43, "0": 1.61}, "formation_energy_with_fermi_level_in_mid_gap_eV": 0.48, "growth_for_these_energies": {"favours_the_defect": "most", "chemical_potentials_from_elements_at_0_K_eV": {"In": -0.25, "Cu": 0.0}, "in_equilibrium_with": ["solid InS from the Materials Project"]}, "opposite_growth": {"chemical_potentials_from_elements_at_0_K_eV": {"In": -1.27, "Cu": 0.0}, "in_equilibrium_with": ["solid Cu₂InS₃ from Alexandria"], "adds_to_formation_energy_eV": 1.02}}, "ground_state": {"method": "r²SCAN", "program": "our DFT code", "energy_above_hull_meV_per_atom": 0, "magnetic_order": "none"}, "notes_on_the_results": {"notes": ["Charges from +2 to 0 were calculated, in a supercell of 48 atoms whose images lie 10.4 Å apart. There, at one mean-value k-point, away from Γ, VASP relaxed seven defect structures with PBEsol, and then, with r²SCAN, the best at each charge that the defect held. A relaxation stops, often at its first step in the second functional, once it is predicted to gain under 4 meV more in the first or 8 meV in the second, and that gain is counted. One that runs out of steps may have up to 50 meV left. The size correction (after Kumagai and Oba) uses a static permittivity of 11.0 to 11.5 by axis, from our DFT code's perturbation theory with r²SCAN. That functional gives this crystal a direct gap of only 0.36 eV, so the permittivity is a rough one, from a coarse k-mesh that avoids the points of high symmetry.", "Aligned by the mean electrostatic potential, HSE06's valence-band top lies 0.69 eV below r²SCAN's, and its conduction-band bottom 0.13 eV above r²SCAN's, whose gap is 0.38 eV with the supercell's settings. Unless it is said below, a deep level stays put while those edges move, so its depth changes by that edge's shift.", "The level (+2/+1) is shallow: no deeper state of its electron was found by a search that began in PBEsol, and a hydrogen-like model with a calculated band mass of 0.12 free-electron masses binds it by roughly 0.051 eV. The level (+1/0) is shallow: no deeper state of its electron was found by a search that began in PBEsol, and a hydrogen-like model with a calculated band mass of 0.12 free-electron masses binds it by roughly 0.013 eV.", "At a charge of +2, it has 4 S at 2.49 Å, where Cu had 4 S at 2.31 Å.", "At a charge of 0 it or the atoms near it can rearrange, but the best such structure that was found misses being stable by 0.28 eV where it comes nearest: it has 4 S at 2.62 to 2.89 Å and 1 In at 2.95 Å, where Cu had 4 S at 2.31 Å, and lies 0.8 Å off the site.", "No run was made at a negative charge, since the search stops where PBEsol shows no level of the defect's own for more electrons, so such a state isn't ruled out.", "With the Fermi level less than 0.36 eV above the valence-band top its energy is below zero, so it would form until it had pushed the Fermi level back."]}, "run_times": {"this_property": ["Our DFT code, r²SCAN single point (8 atoms, 75 k-points): 6 s on 4 vCPUs (AMD EPYC).", "Our DFT code, HSE06 single point (8 atoms, 5×5×5 k-mesh): 32 s on 16 vCPUs (AMD EPYC).", "Our DFT code, r²SCAN single point with band energies (8 atoms, 147 k-points, bands at 4 k-points): 9 s on 4 vCPUs (AMD EPYC).", "Our DFT code, r²SCAN DFPT permittivity and Born charges with their ground state (8 atoms, 75 k-points): 8.7 min on 4 vCPUs (AMD EPYC).", "Our DFT code, r²SCAN DFPT Γ-point phonons with their ground state (8 atoms, 75 k-points): 4.8 min on 16 vCPUs (AMD EPYC).", "pydefect, finite-size charge corrections, 14 runs: 2 to 3 s each on 4 vCPUs, summing to 30 s.", "Its runs, timed or not, include those on the perfect crystal, and any on an element, but not those behind its hull of competing phases."]}}